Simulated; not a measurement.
{"material": "AlN with Sc on 20.8% of the cation sites, stress-free", "wanted": "its permittivity, stiffness and piezoelectric constants", "series": ["AlN with n Sc on cation sites, in a cell of 48 formula units, stress-free: the number n changes"], "method": "Plane-wave PAW DFT in our DFT code, at 0 K, in a neutral periodic cell of 48 formula units, Al38Sc10N48, with a smooth cutoff centred at 570 eV (510 in HSE06). Structures were searched with the learned potential PET-MAD, and relaxed on the forces of r²SCAN+rVV10. The cations are in one fixed quasi-random arrangement. The cell's a and c are relaxed, and it keeps its hexagonal shape. Values in r²SCAN, PBEsol, LDA and HSE06 are each relaxed again in that functional, on its own lattice. Gaps are between the last filled and the first empty level on four k-points that include Γ, after a search for lower electronic states. Optical permittivities and Born charges are by perturbation theory, on k-points that our DFT code refines. The ions' harmonic response, the stiffness and the Berry phases are by finite differences on the k-point (¼, ¼, ¼), and in HSE06 on those four points.", "definitions": "Permittivities are relative and at fixed strain, stiffnesses are at fixed field, and piezoelectric constants are the proper ones. All are those of one domain, with no part from moving walls, hopping defects or a change of phase. Axis 3 is c, from a cation to the anion that it bonds along c, and the tensors are averaged about it. d33f = e33/C33 and e31f = e31 − e33·C13/C33 are a clamped film's, kt² = e33²/(e33² + ε₀·ε33·C33), and the sound speed is the longitudinal one at open circuit. The effective polar frequency is that at which one vibration with all the Born charges' strength would give the ions' part of the permittivity. The shifts are means along axis 3, for a field or a strain along it, and linearity is tested only there. Coordinations are Hoppe's effective ones.", "known_errors": ["Mean errors of r²SCAN+rVV10 against measurements at room temperature, with marks that were set beforehand: undoped wurtzites' stiffness, 5% on 15 values (mark 10%); undoped wurtzites' piezoelectric constants, 17% on 6 values (mark 20%); undoped wurtzites' static permittivity, 8% on 5 values (mark 15%); AlScN's stiffness, 5% on 14 values (mark 10%) and 8% on 6 changes with doping (mark 50%); AlScN's piezoelectric constants e, 10% on 11 values (mark 20%) and 22% on 2 changes with doping (mark 50%); AlScN's piezoelectric constants d, 13% on 7 values (mark 30%); d33 in wurtzite alloys other than AlScN, 57% on 4 values (mark 30%), which misses; their gain in d33, 37% on 6 changes with doping (mark 50%); AlN alloys' coupling, 36% on 7 values (mark 30%) and 65% on 2 changes with doping (mark 50%), which misses; AlN alloys' sound speed, 6% on 5 values (mark 7%) and 20% on 3 changes with doping (mark 50%); AlN alloys' static permittivity, 19% on 8 values (mark 20%); wurtzites' optical permittivity, 12% on 11 values (mark 10%) and 37% on 5 changes with doping (mark 50%), which misses.", "For AlN and its alloys alone, the sizes were off by these amounts: static permittivity −35 to +15% (9 values); constants e −13 to +24% (14 values); constants d −22 to +28% (9 values); coupling −4 to +94% (7 values); stiffness −16 to +14% (19 values); optical permittivity −6 to −3% (3 values).", "Most alloys' measured values are films' or resonators', and laboratories differ by up to about half, so that error may not all be the method's. Strained films, GaN's piezoelectric constants and hosts other than AlN, GaN and ZnO weren't checked against measurements.", "Against denser k-meshes, in three alloys, the semilocal permittivities, stiffnesses and e33 moved by 0.2% at most, and the shears' e by under 2%.", "In 8 polar cells VASP, along our DFT code's patterns of shifts, differed on average by 12.6% in the ions' part of ε33, 1.2% in e33 and 0.3% in C33.", "In 12 nitride alloys, the standard deviation between two or three quasi-random arrangements was 0 to 8% in e33, 1 to 12% in d33f and 0 to 5% in ε33."], "phases": {"wurtzite": {"static_permittivity_33": {"r²SCAN+rVV10": 11.34, "r²SCAN": 11.37, "PBEsol": 12.13, "LDA": 11.89, "HSE06": 11.26}, "static_permittivity_11": {"r²SCAN+rVV10": 8.83, "r²SCAN": 8.87, "PBEsol": 9.37, "LDA": 9.18, "HSE06": 8.71}, "optical_permittivity_33": {"r²SCAN+rVV10": 4.9, "r²SCAN": 4.88, "PBEsol": 5.36, "LDA": 5.28, "HSE06": 4.71}, "optical_permittivity_11": {"r²SCAN+rVV10": 4.69, "r²SCAN": 4.68, "PBEsol": 5.1, "LDA": 5.03, "HSE06": 4.52}, "e33_C_per_m2": {"r²SCAN+rVV10": 2.06, "r²SCAN": 1.99, "PBEsol": 2.16, "LDA": 2.27, "HSE06": 2.08}, "e31_C_per_m2": {"r²SCAN+rVV10": -0.7, "r²SCAN": -0.67, "PBEsol": -0.72, "LDA": -0.76, "HSE06": -0.69}, "e15_C_per_m2": {"r²SCAN+rVV10": -0.29, "r²SCAN": -0.28, "PBEsol": -0.3, "LDA": -0.32, "HSE06": -0.28}, "d33_pm_per_V": {"r²SCAN+rVV10": 11.7, "r²SCAN": 11.0, "PBEsol": 14.2, "LDA": 14.7, "HSE06": 11.9}, "d31_pm_per_V": {"r²SCAN+rVV10": -4.5, "r²SCAN": -4.2, "PBEsol": -5.4, "LDA": -5.6, "HSE06": -4.5}, "d15_pm_per_V": {"r²SCAN+rVV10": -2.7, "r²SCAN": -2.6, "PBEsol": -3.1, "LDA": -3.1, "HSE06": -2.6}, "d33f_pm_per_V": {"r²SCAN+rVV10": 7.56, "r²SCAN": 7.24, "PBEsol": 8.73, "LDA": 8.88, "HSE06": 7.69}, "e31f_C_per_m2": {"r²SCAN+rVV10": -1.66, "r²SCAN": -1.57, "PBEsol": -1.81, "LDA": -1.94, "HSE06": -1.67}, "thickness_coupling_kt2_percent": {"r²SCAN+rVV10": 13.4, "r²SCAN": 12.5, "PBEsol": 14.9, "LDA": 16.0, "HSE06": 13.8}, "C33_GPa": {"r²SCAN+rVV10": 272, "r²SCAN": 274, "PBEsol": 247, "LDA": 255, "HSE06": 270}, "C11_GPa": {"r²SCAN+rVV10": 343, "r²SCAN": 341, "PBEsol": 321, "LDA": 336, "HSE06": 344}, "C12_GPa": {"r²SCAN+rVV10": 147, "r²SCAN": 143, "PBEsol": 143, "LDA": 152, "HSE06": 146}, "C13_GPa": {"r²SCAN+rVV10": 127, "r²SCAN": 124, "PBEsol": 125, "LDA": 133, "HSE06": 127}, "C44_GPa": {"r²SCAN+rVV10": 107, "r²SCAN": 107, "PBEsol": 99, "LDA": 103, "HSE06": 109}, "sound_speed_along_c_km_per_s": {"r²SCAN+rVV10": 9.69, "r²SCAN": 9.69, "PBEsol": 9.33, "LDA": 9.42, "HSE06": 9.67}, "gap_eV": {"r²SCAN+rVV10": 4.15, "r²SCAN": 4.18, "PBEsol": 3.64, "LDA": 3.62, "HSE06": 5.05}, "lattice_constants_A": {"r²SCAN+rVV10": [3.198, 5.005], "r²SCAN": [3.201, 5.017], "PBEsol": [3.205, 5.002], "LDA": [3.18, 4.957], "HSE06": [3.2, 5.002]}, "what_explains_them_in_r²SCAN+rVV10": {"c_over_a": 1.565, "mean_u": 0.3884, "least_and_most_buckling_of_a_column_A": [0.35, 0.63], "volume_per_cation_site_A3": 22.16, "density_g_per_cm3": 3.351, "by_element": {"Al": {"coordination": 4.0, "bond_A": 1.9, "bader_charge_e": 2.5, "born_charge_11_33_e": [2.6, 2.72], "shift_against_N_pm_per_MV_per_cm": 0.24, "shift_against_N_pm_per_percent_of_strain": 0.97}, "Sc": {"coordination": 4.0, "bond_A": 2.068, "bader_charge_e": 1.89, "born_charge_11_33_e": [2.98, 3.25], "shift_against_N_pm_per_MV_per_cm": 0.4, "shift_against_N_pm_per_percent_of_strain": 2.21}, "N": {"coordination": 3.8, "bond_A": 1.922, "bader_charge_e": -2.37, "born_charge_11_33_e": [-2.68, -2.83]}}, "largest_shear_stress_that_the_held_shape_leaves_GPa": 0.5, "effective_polar_frequency_11_33_per_cm": [635, 537], "ions'_part_of_the_permittivity_33": {"linear": 6.44, "between fields of ±1 MV/cm": 6.43}, "with_the_ions_clamped": {"e33_C_per_m2": -0.5, "C33_GPa": 402}, "ions'_part_of_e33_C_per_m2": {"linear": 2.56, "between strains of ±0.5%": 2.56}}}}, "changes": {"from": "AlN, stress-free", "the wurtzite phase's static permittivity along c": {"r²SCAN+rVV10": 2.19, "r²SCAN": 2.2, "PBEsol": 2.34, "LDA": 2.36, "HSE06": 2.11, "methods_agree_on_the_sign": "yes"}, "the wurtzite phase's e33, in C/m²": {"r²SCAN+rVV10": 0.55, "r²SCAN": 0.53, "PBEsol": 0.57, "LDA": 0.63, "HSE06": 0.55, "methods_agree_on_the_sign": "yes"}, "the wurtzite phase's d33 with its plane clamped, in pm/V": {"r²SCAN+rVV10": 3.64, "r²SCAN": 3.43, "PBEsol": 4.25, "LDA": 4.45, "HSE06": 3.67, "methods_agree_on_the_sign": "yes"}, "the wurtzite phase's thickness coupling kt², in %": {"r²SCAN+rVV10": 6.6, "r²SCAN": 6.1, "PBEsol": 7.3, "LDA": 8.1, "HSE06": 6.7, "methods_agree_on_the_sign": "yes"}, "the wurtzite phase's C33, in GPa": {"r²SCAN+rVV10": -112, "r²SCAN": -110, "PBEsol": -107, "LDA": -116, "HSE06": -111, "methods_agree_on_the_sign": "yes"}}, "r²SCAN+rVV10_structure_of_the_wurtzite_phase": {"cell_A": [[9.594, 0.0, 0.0], [0.0, 11.078, 0.0], [0.0, 0.0, 10.01]], "fractional_positions": {"Al": "0.9994 0.9996 0.0003; 0.1608 0.2507 0.0001; 0.9994 0.1632 0.2511; 0.1617 0.4113 0.2492; 0.9942 0.0008 0.5023; 0.1584 0.2511 0.5018; 0.9983 0.1668 0.7510; 0.1611 0.4131 0.7525; 0.0038 0.5021 0.9984; 0.1565 0.7505 0.0022; 0.0020 0.6706 0.2518; 0.1578 0.9199 0.2540; 0.9955 0.4991 0.5042; 0.1577 0.7531 0.5012; 0.9968 0.6664 0.7498; 0.1580 0.9181 0.7499; 0.3299 0.1719 0.2564; 0.5038 0.4082 0.2576; 0.5045 0.2459 0.5009; 0.3277 0.1639 0.7477; 0.3301 0.4972 0.0080; 0.5023 0.7494 0.9985; 0.5049 0.9222 0.2578; 0.5075 0.7516 0.5046; 0.5033 0.9169 0.7461; 0.8378 0.2485 0.9988; 0.6697 0.1621 0.2575; 0.6740 0.9981 0.5035; 0.8347 0.2501 0.5035; 0.6719 0.1643 0.7458; 0.8381 0.4172 0.7537; 0.6668 0.5023 0.9971; 0.8416 0.7496 0.9991; 0.8379 0.9185 0.2538; 0.6761 0.5015 0.5060; 0.8352 0.7499 0.5034; 0.6751 0.6707 0.7527; 0.8388 0.9151 0.7489", "Sc": "0.3284 0.9965 0.9997; 0.5006 0.2545 0.9980; 0.3308 0.9997 0.4901; 0.5015 0.4157 0.7379; 0.3303 0.6722 0.2370; 0.3275 0.4985 0.4845; 0.3289 0.6702 0.7497; 0.6729 0.9972 0.9948; 0.8370 0.4140 0.2432; 0.6690 0.6701 0.2441", "N": "0.9991 0.0025 0.1911; 0.1623 0.2474 0.1911; 0.9970 0.1644 0.4425; 0.1450 0.4096 0.4368; 0.9975 0.0041 0.6917; 0.1619 0.2488 0.6923; 0.9999 0.1654 0.9415; 0.1656 0.4158 0.9442; 0.0146 0.5099 0.1864; 0.1522 0.7620 0.1898; 0.9977 0.6636 0.4431; 0.1473 0.9131 0.4411; 0.0004 0.4999 0.6957; 0.1501 0.7575 0.6896; 0.0002 0.6632 0.9392; 0.1525 0.9098 0.9387; 0.3313 0.0028 0.2175; 0.5025 0.2437 0.2071; 0.3297 0.1839 0.4447; 0.5181 0.4112 0.4512; 0.3295 0.9961 0.7025; 0.5000 0.2326 0.6914; 0.3200 0.1726 0.9364; 0.4975 0.4328 0.9433; 0.3343 0.4825 0.2044; 0.5018 0.7685 0.1844; 0.3327 0.6844 0.4508; 0.5167 0.9127 0.4460; 0.3169 0.4951 0.6892; 0.5142 0.7534 0.6932; 0.3283 0.6656 0.9668; 0.4998 0.9058 0.9324; 0.6701 0.9998 0.2038; 0.8335 0.2351 0.1886; 0.6713 0.1636 0.4484; 0.8340 0.4152 0.4513; 0.6725 0.9984 0.6962; 0.8351 0.2520 0.6936; 0.6789 0.1735 0.9326; 0.8365 0.4170 0.9487; 0.6543 0.4929 0.1852; 0.8475 0.7581 0.1885; 0.6701 0.6654 0.4517; 0.8350 0.9145 0.4449; 0.6837 0.5082 0.6955; 0.8366 0.7516 0.6931; 0.6720 0.6686 0.9474; 0.8483 0.9089 0.9368"}}, "run_times": ["one phase's search with PET-MAD, and its r²SCAN+rVV10 relaxations in our DFT code (96 atoms): 168 s on 4 vCPUs (AMD EPYC).", "one phase's search with PET-MAD, and its r²SCAN+rVV10 relaxations in our DFT code (96 atoms): 113 s on 8 vCPUs (AMD EPYC).", "r²SCAN+rVV10 relaxations and responses to fields and strains, for 1 phase, in our DFT code (96 atoms): 762 s on 8 vCPUs (AMD EPYC).", "the phases relaxed again in r²SCAN, in our DFT code, with steps from PET-MAD (96 atoms): 40 s on 4 vCPUs (AMD EPYC).", "r²SCAN relaxations and responses to fields and strains, for 1 phase, in our DFT code (96 atoms): 531 s on 8 vCPUs (AMD EPYC).", "the phases relaxed again in PBEsol, in our DFT code, with steps from PET-MAD (96 atoms): 30 s on 4 vCPUs (AMD EPYC).", "PBEsol relaxations and responses to fields and strains, for 1 phase, in our DFT code (96 atoms): 477 s on 8 vCPUs (AMD EPYC).", "the phases relaxed again in LDA, in our DFT code, with steps from PET-MAD (96 atoms): 36 s on 4 vCPUs (AMD EPYC).", "LDA relaxations and responses to fields and strains, for 1 phase, in our DFT code (96 atoms): 365 s on 8 vCPUs (AMD EPYC).", "HSE06 relaxations and responses to fields and strains, for 1 phase, in our DFT code (96 atoms): 109 s on one H200."]}